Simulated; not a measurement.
{"material": "amorphous La₀.₆Ta₀.₄O₁.₁₆N₀.₅ on 4H-SiC", "family": "amorphous insulators on GaN and silicon carbide", "design": {"channel": "4H-SiC", "host": "La", "guest": "Ta", "share": 0.4, "nitrogen": 0.3}, "what": "one cell of amorphous La₀.₆Ta₀.₄O₁.₁₆N₀.₅", "formula": "La21Ta14N17O41", "method": "Quenched from the melt with the learned potential PET-MAD, which also gave the vibrations, and relaxed with its cell in r²SCAN (our DFT code). The gap with vibrations is from one snapshot, so its difference from the gap at rest is noisy. A gap is at Γ. It passes over one filled level for every 20 anions, and up to as many empty ones that are spread over fewer than ten atoms. The optical permittivity is from r²SCAN in VASP.", "check_against_measurements": {"summary": "Barriers for holes were compared with 18 photoemission values from three groups, mostly of simple oxides on GaN. A change of insulator within one group's values was 0.63 eV off, against 1.03 eV for predicting no change, but among the metal oxides alone it was hardly better than predicting no change. Barriers for electrons failed the same check (1.6 eV off, no better than no change), and oxynitrides, the interface's own dipole and the other properties are unchecked.", "properties": {"barrier for holes": {"bar": "missed, with an error in a change of 0.63 eV, where 0.5 was allowed and predicting no change gives 1.03", "least_change_taken_as_resolved": "0.65 eV"}}, "failed": {"barrier for electrons": "an error in a change of 1.63 eV, against a bar of 0.50 and 1.60 for predicting no change"}}, "known_limit": "Against 12 measured cases on GaN and SiC, ten of this method's conduction edges were within about 0.8 eV, as often high as low. MgO's was about 3 eV too low, and that of an oxide of Al and Ti 1.5 eV too high. So a change in the barrier for electrons between insulators was no better than predicting none.", "caveats": ["By our own rule, a cell is partly crystallised if its cations' strongest Bragg peak is over half a perfect crystal's. Glassy ones have 0.15 to 0.4 of it, and some lie between.", "The hybrid's gaps of these glasses can miss those of real films by about 2 eV either way. Silica's is 9.9 eV against a measured 8.9 (Afanas'ev and Stesmans, 2000), and MgO's barriers on GaN are 2.3 eV for holes and 0.1 for electrons, against a measured 1.2 and 2.8 (Supardan and colleagues, 2019)."], "quench_ps": 13.8, "partly_crystallised": false, "density_g_cm3": 6.601, "optical_permittivity_zz": 4.373, "gap_ev": {"r2scan": 3.36, "hse06": 4.216, "dielectric_dependent_pbe0": 4.794, "dielectric_dependent_pbe0_with_vibrations": 4.527}, "cations": {"La": {"anions_around": 6.429, "median_bond_angstrom": 2.512}, "Ta": {"anions_around": 5.143, "median_bond_angstrom": 1.963}}, "largest_force_left_ev_angstrom": 0.029, "structure_from_learned_potential": {"lattice_angstrom": [[11.695, 0.0, 0.0], [0.0, 11.695, 0.0], [0.0, 0.0, 11.695]], "sites_fractional": [["Ta", 0.3966, 0.6007, 0.0868], ["La", 0.0696, 0.9622, 0.7858], ["N", 0.5227, 0.7524, 0.0424], ["La", 0.6005, 0.6814, 0.8449], ["O", 0.5878, 0.3116, 0.7912], ["N", 0.003, 0.5255, 0.778], ["O", 0.0679, 0.0733, 0.9598], ["La", 0.6104, 0.4055, 0.5973], ["O", 0.9537, 0.368, 0.0698], ["Ta", 0.408, 0.1646, 0.1114], ["N", 0.1339, 0.0375, 0.3287], ["O", 0.5075, 0.5431, 0.7228], ["La", 0.6493, 0.3562, 0.0134], ["O", 0.5217, 0.5837, 0.2049], ["O", 0.4479, 0.8768, 0.4966], ["O", 0.6662, 0.2064, 0.5112], ["O", 0.2727, 0.3024, 0.7614], ["N", 0.1155, 0.8126, 0.3977], ["O", 0.8206, 0.4807, 0.5781], ["N", 0.0767, 0.4787, 0.2381], ["La", 0.7445, 0.9222, 0.177], ["O", 0.1992, 0.7566, 0.6171], ["Ta", 0.0112, 0.9429, 0.3786], ["O", 0.3017, 0.5251, 0.9803], ["La", 0.5109, 0.7221, 0.3597], ["O", 0.8885, 0.06, 0.7732], ["Ta", 0.2509, 0.1607, 0.3105], ["O", 0.7479, 0.7269, 0.0042], ["N", 0.4456, 0.8043, 0.738], ["Ta", 0.8612, 0.4651, 0.733], ["La", 0.4131, 0.4113, 0.8442], ["Ta", 0.3858, 0.9369, 0.8127], ["Ta", 0.5707, 0.8461, 0.618], ["La", 0.9301, 0.6986, 0.8932], ["O", 0.8417, 0.3127, 0.7741], ["O", 0.7639, 0.5567, 0.8188], ["La", 0.8409, 0.9367, 0.6225], ["O", 0.1057, 0.344, 0.903], ["O", 0.481, 0.0272, 0.0695], ["La", 0.7952, 0.6465, 0.4468], ["La", 0.0139, 0.4014, 0.4248], ["Ta", 0.7269, 0.4118, 0.2887], ["O", 0.9631, 0.7828, 0.6993], ["O", 0.3289, 0.1039, 0.4574], ["N", 0.2062, 0.3001, 0.3723], ["La", 0.9401, 0.2161, 0.9281], ["O", 0.3187, 0.4994, 0.195], ["O", 0.5027, 0.0399, 0.8029], ["N", 0.6116, 0.7133, 0.5401], ["N", 0.7515, 0.502, 0.1334], ["O", 0.3539, 0.6085, 0.4165], ["Ta", 0.0488, 0.7453, 0.5493], ["Ta", 0.6657, 0.647, 0.1235], ["O", 0.5351, 0.5369, 0.9863], ["N", 0.8384, 0.2953, 0.3399], ["O", 0.9405, 0.9268, 0.2282], ["O", 0.8676, 0.5203, 0.3152], ["N", 0.7036, 0.7391, 0.2505], ["O", 0.4273, 0.3783, 0.5326], ["La", 0.5228, 0.0503, 0.4005], ["Ta", 0.4245, 0.8607, 0.1019], ["La", 0.1861, 0.6376, 0.3065], ["La", 0.6802, 0.1422, 0.7837], ["O", 0.0579, 0.9536, 0.5673], ["O", 0.6483, 0.9789, 0.5592], ["N", 0.6349, 0.4798, 0.4022], ["O", 0.6888, 0.8377, 0.7377], ["O", 0.2684, 0.9944, 0.7209], ["N", 0.4248, 0.1895, 0.2706], ["N", 0.0387, 0.5999, 0.4862], ["O", 0.4445, 0.2945, 0.0231], ["N", 0.3153, 0.7411, 0.1493], ["La", 0.4425, 0.4104, 0.3297], ["La", 0.2503, 0.9275, 0.5139], ["La", 0.2782, 0.2591, 0.576], ["Ta", 0.9371, 0.5032, 0.1548], ["N", 0.6988, 0.0648, 0.2998], ["O", 0.4914, 0.8954, 0.2496], ["O", 0.0949, 0.3511, 0.6203], ["O", 0.6096, 0.3336, 0.2083], ["N", 0.2454, 0.1575, 0.1321], ["O", 0.2536, 0.5232, 0.7443], ["La", 0.357, 0.6297, 0.6181], ["La", 0.1813, 0.3786, 0.0919], ["O", 0.3232, 0.9088, 0.9625], ["La", 0.1188, 0.9555, 0.0926], ["O", 0.7398, 0.1856, 0.9625], ["Ta", 0.1343, 0.4182, 0.7624], ["Ta", 0.7792, 0.1579, 0.4038], ["O", 0.9837, 0.6263, 0.0685], ["O", 0.9006, 0.8155, 0.4703], ["O", 0.0517, 0.8439, 0.9421], ["O", 0.8982, 0.0593, 0.4546]]}, "structure_after_r2scan": {"lattice_angstrom": [[12.02, 0.023, 0.079], [0.023, 11.787, -0.411], [0.079, -0.411, 11.279]], "sites_fractional": [["Ta", 0.4, 0.5966, 0.087], ["La", 0.0792, 0.9477, 0.7928], ["N", 0.51, 0.7425, 0.0431], ["La", 0.5983, 0.6838, 0.8452], ["O", 0.5877, 0.3167, 0.7833], ["N", 0.0011, 0.5252, 0.7937], ["O", 0.0616, 0.0756, 0.9694], ["La", 0.6162, 0.4139, 0.5974], ["O", 0.8905, 0.3758, 0.0392], ["Ta", 0.4108, 0.1512, 0.0994], ["N", 0.1453, 0.033, 0.3344], ["O", 0.5008, 0.546, 0.7229], ["La", 0.6848, 0.3739, 0.9823], ["O", 0.5189, 0.5887, 0.2123], ["O", 0.4512, 0.9029, 0.5126], ["O", 0.6728, 0.208, 0.523], ["O", 0.2635, 0.2987, 0.7646], ["N", 0.1265, 0.8098, 0.4039], ["O", 0.8346, 0.4894, 0.5704], ["N", 0.0719, 0.4575, 0.2127], ["La", 0.772, 0.9085, 0.1828], ["O", 0.1922, 0.7778, 0.6382], ["Ta", 0.0266, 0.9425, 0.3902], ["O", 0.3042, 0.5207, 0.976], ["La", 0.4916, 0.7458, 0.3632], ["O", 0.9, 0.0508, 0.7719], ["Ta", 0.2604, 0.1529, 0.3101], ["O", 0.7387, 0.7397, 0.0191], ["N", 0.4486, 0.8117, 0.7561], ["Ta", 0.8682, 0.4628, 0.728], ["La", 0.4141, 0.4053, 0.8407], ["Ta", 0.3938, 0.9492, 0.8375], ["Ta", 0.57, 0.8623, 0.6347], ["La", 0.9212, 0.7029, 0.9001], ["O", 0.8379, 0.3136, 0.7589], ["O", 0.7595, 0.5474, 0.8162], ["La", 0.8428, 0.9262, 0.6265], ["O", 0.0983, 0.3467, 0.917], ["O", 0.4619, 0.0094, 0.0127], ["La", 0.7789, 0.6514, 0.4428], ["La", 0.0119, 0.3986, 0.4163], ["Ta", 0.7382, 0.4038, 0.2791], ["O", 0.9633, 0.7795, 0.7013], ["O", 0.3288, 0.1187, 0.4678], ["N", 0.2059, 0.2959, 0.3578], ["La", 0.9351, 0.2064, 0.9134], ["O", 0.3264, 0.4943, 0.1972], ["O", 0.5061, 0.0388, 0.7746], ["N", 0.604, 0.729, 0.5399], ["N", 0.7488, 0.5201, 0.1428], ["O", 0.3504, 0.6335, 0.4306], ["Ta", 0.0573, 0.7409, 0.548], ["Ta", 0.6582, 0.6517, 0.1333], ["O", 0.535, 0.528, 0.984], ["N", 0.8397, 0.2857, 0.3381], ["O", 0.9568, 0.9188, 0.2342], ["O", 0.8755, 0.5117, 0.3137], ["N", 0.692, 0.7487, 0.2684], ["O", 0.4473, 0.3712, 0.5145], ["La", 0.5257, 0.0667, 0.4116], ["Ta", 0.4053, 0.8519, 0.0994], ["La", 0.1895, 0.6264, 0.3038], ["La", 0.6735, 0.1428, 0.7561], ["O", 0.0573, 0.9621, 0.5717], ["O", 0.6563, 0.9873, 0.5751], ["N", 0.6459, 0.4718, 0.3964], ["O", 0.6884, 0.841, 0.7493], ["O", 0.2745, 0.9938, 0.7472], ["N", 0.4323, 0.1835, 0.2654], ["N", 0.0726, 0.5919, 0.4847], ["O", 0.4131, 0.2892, 0.0277], ["N", 0.3139, 0.7313, 0.1582], ["La", 0.4645, 0.4022, 0.3079], ["La", 0.256, 0.9402, 0.5286], ["La", 0.2801, 0.2959, 0.5659], ["Ta", 0.9341, 0.5007, 0.1438], ["N", 0.6996, 0.0637, 0.3007], ["O", 0.4555, 0.9184, 0.2486], ["O", 0.0792, 0.3468, 0.6286], ["O", 0.6263, 0.3322, 0.1843], ["N", 0.2564, 0.1358, 0.1271], ["O", 0.2501, 0.507, 0.724], ["La", 0.3466, 0.6456, 0.6357], ["La", 0.2046, 0.3551, 0.0917], ["O", 0.2974, 0.8905, 0.9718], ["La", 0.1202, 0.9577, 0.0993], ["O", 0.7378, 0.1885, 0.94], ["Ta", 0.1285, 0.4172, 0.7729], ["Ta", 0.7839, 0.1541, 0.4084], ["O", 0.972, 0.6334, 0.0793], ["O", 0.9123, 0.8, 0.4679], ["O", 0.0347, 0.8437, 0.9516], ["O", 0.8963, 0.0511, 0.4541]]}, "run_times": ["r²SCAN and HSE06 on the channel's crystal in our DFT code (8 atoms): 8 s on 16 vCPUs (Intel Xeon).", "melt, quench and vibrations of the glass with PET-MAD, 6 runs (93 atoms): 673 to 1,514 s each on 4 vCPUs (AMD EPYC, Intel Xeon).", "r²SCAN relaxation of the glass in our DFT code, 6 runs (93 atoms): 233 to 948 s each on 16 vCPUs (Intel Xeon).", "levels of the glass in our DFT code, once with HSE06 and twice with dielectric-dependent PBE0, 6 runs (93 atoms): 423 to 927 s each on 16 vCPUs (Intel Xeon).", "melt and quench of the insulator on the channel with PET-MAD, 10 runs (271 atoms): 993 to 2,870 s each on 16 vCPUs (AMD EPYC).", "r²SCAN relaxation of the stack in our DFT code, 10 runs (367 atoms): 257 to 875 s each on 16 vCPUs (Intel Xeon)."]}